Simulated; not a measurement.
{"formula": "TlBeBr3", "space_group": "C2/m", "property": "refractive index and optical absorption", "method": {"name": "r²SCAN+rVV10 by independent particles, moved to HSE06's gap, without excitons, local fields, phonons or spin–orbit coupling", "program": "dft", "known_error": "In our tests on 54 crystals with direct gaps over 1.2 eV, it missed the refractive index measured below the gap by 3% on average, while Abbe numbers were about a quarter too high, and absorption near the edge was often only half the measured."}, "notes": ["If p, d or f levels of Tl form a band edge, spin–orbit coupling mixes them, which can brighten a weak or forbidden transition, though not one that parity forbids, and can shrink the spread between polarisations.", "The onsets share the error of HSE06's gap. In our tests on ten halides of Tl or Pb, HSE06 without spin–orbit coupling missed the measured gap by 0.3 eV on average, either way.", "In our tests on five halides of Tl or Pb, HSE06's gap with the coupling was 0.4 to 1.0 eV narrower than the measured one.", "Coordinates of k are in the reciprocal axes of the conventional cell.", "The remaining notes are on the crystal's structure and ground state.", "Without spin–orbit coupling, the gap in r²SCAN+rVV10 of a halide of Tl or Pb is typically about 10% too narrow.", "With spin–orbit coupling a gap in r²SCAN+rVV10 is usually too narrow, so it needn't be nearer the real one than the gap without."], "caution": "Some of these results are doubtful; see the notes after them.", "values": {"refractive_index_at_long_wavelengths": 2.0, "electronic_permittivity": 4.01, "refractive_index_at_589_nm": 2.06, "refractive_index_at_589_nm_by_polarisation": {"at 20° from a": 2.04, "at 23° from c": 2.07, "along b": 2.07}, "birefringence_at_long_wavelengths": 0.036, "birefringence_at_589_nm": 0.039, "abbe_number": 25, "onset_of_direct_absorption_at_1_per_μm_eV": 4.83, "onset_above_band_gap_eV": 0.41, "onset_of_direct_absorption_at_10_per_μm_eV": 5.17, "direct_absorption_at_589_nm_per_μm": 0, "efficiency_of_an_ideal_solar_cell_0.5_μm_thick_by_direct_absorption_percent": 0.0}, "structure": {"cell": {"a": 11.22, "b": 9.232, "c": 5.424, "beta": 92.95}, "sites": [["Tl", "4i", 0.1716, 0, 0.7722], ["Be", "4g", 0, 0.3436, 0], ["Br", "4i", 0.3958, 0, 0.2165], ["Br", "8j", 0.1167, 0.2158, 0.2371]], "relaxed_in": "r²SCAN+rVV10", "starting_structure": "a calculated one from the Alexandria database"}, "ground_state": {"method": "r²SCAN+rVV10", "program": "dft", "energy_above_hull_meV_per_atom": 0, "magnetic_order": "none"}, "notes_on_the_results": {"notes": ["Every transition is moved up by 0.51 eV, which makes the least direct gap 4.46 eV, as in HSE06. The band gap in HSE06 is 4.42 eV, and without phonons nothing is absorbed between the two.", "The transition across r²SCAN+rVV10's least direct gap, at the zone-boundary point k = (1, 0, 0), is forbidden or nearly so: its Kane energy 2|p|²/m is under 0.01 eV. The first transition at that point whose mean Kane energy is 1 eV or more lies 0.45 eV higher.", "Direct absorption that is under 1 per μm, but can still matter in a thick piece, begins at the least direct gap of 4.46 eV.", "Some polarisation reaches 1 per μm at 4.76 eV, and at 4.90 eV all of them do, a spread of 0.14 eV. The first polarisation lies at 22° from a and the last at 21° from c, 86° apart.", "Up to 11 eV, the mean ε₂, smoothed by 0.1 eV, has peaks of 8.2 at 6.4 eV and 5.0 at 10.4 eV.", "Spin–orbit coupling, which is left out, narrows the least direct gap by 0.35 eV, and may move the onsets by as much.", "The remaining notes are on the crystal's structure and ground state.", "The crystal's strongest bonds, judged by their lengths, formed layers before its relaxation, and now form a three-dimensional network."]}, "run_times": {"this_property": ["HSE06 single point with band energies (10 atoms, 24 k-points, bands at 5 k-points): 13 s on 16 vCPUs (Intel Xeon).", "r²SCAN+rVV10 single point with independent-particle optics (10 atoms, 72 k-points, 36-point k-mesh for the optics, 87 bands, k·p interpolation between the k-points): 55 s on 4 vCPUs (Intel Xeon).", "r²SCAN+rVV10 single point with independent-particle optics (10 atoms, 72 k-points, 1 k-point for the optics, 25 empty bands): 27 s on 4 vCPUs (Intel Xeon).", "Together these used 8.9 vCPU-minutes."]}}